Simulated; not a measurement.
{"formula": "La5PdTe4", "space_group": "I4/mmm", "property": "relaxed structure and formation energy", "method": {"name": "r²SCAN+rVV10", "program": "dft"}, "notes": ["A learned potential took the relaxation's first steps, and DFT finished it. No distortion of lower symmetry was looked for, except any that an order of spins or orbitals brings, so the crystal may be unstable against one.", "The values with spin–orbit coupling rest on a further run, with no atom moved. All the others leave it out.", "The hull is built from a list of measured and predicted phases of these elements, in the same method. Most of those were relaxed by a learned potential and then loosely by DFT, which in a few left the potential's cell as it was.", "In our tests the cohesive energies of 22 transition metals missed by 0.4 eV per atom on average, and a compound carries its elements' errors in proportion.", "The states at the Fermi level are averaged over about 0.1 eV.", "A label such as La1 counts that element's sites, in the structure's order.", "Our list of phases has no other structure of this formula, so none was compared."], "values": {"formation_energy_eV_per_atom": -1.582, "energy_above_hull_meV_per_atom": 56, "cohesive_energy_eV_per_atom": 5.14, "band_gap_eV": 0.0, "states_at_fermi_level_per_eV_per_atom": 0.72, "unenhanced_sommerfeld_coefficient_mJ_per_K2_per_mol_of_atoms": 1.7, "density_g_per_cm3": 6.67, "volume_Å3_per_atom": 32.66, "magnetic_order": "none", "formation_energy_with_spin_orbit_eV_per_atom": -1.577, "band_gap_with_spin_orbit_eV": 0.0, "states_at_fermi_level_with_spin_orbit_per_eV_per_atom": 0.72, "dimensions_of_bonding": 3, "is_polar": false, "nearest_neighbours_Å": {"La–Pd": 2.87, "La–Te": 3.22}, "neighbours": {"La1": "4 Pd at 3.21 Å and 2 Te at 3.23 Å", "La2": "6 Te (4 at 3.22, 1 at 3.24 and 1 at 3.25 Å) [LaTe₆ octahedron, angles 84 to 96°]", "La3": "1 Pd at 2.87 Å and 5 Te (4 at 3.23 and 1 at 3.28 Å)", "Pd": "6 La (2 at 2.87 and 4 at 3.21 Å) [octahedron, uneven bonds]", "Te1": "6 La (5 at 3.23 and 1 at 3.24 Å)", "Te2": "6 La (4 at 3.22, 1 at 3.25 and 1 at 3.28 Å)"}, "lowest_mixture_of_other_formulas": [{"formula": "LaTe", "space_group": "Fm-3m", "share_of_atoms": 0.8, "formation_energy_eV_per_atom": -1.842, "structure_is_from": "the Materials Project"}, {"formula": "LaPd", "space_group": "Cmcm", "share_of_atoms": 0.2, "formation_energy_eV_per_atom": -0.822, "structure_is_from": "the Materials Project"}], "energy_above_that_mixture_meV_per_atom": 56}, "structure": {"cell": {"a": 4.537, "c": 31.737}, "sites": [["La", "2a", 0, 0, 0], ["La", "4e", 0, 0, 0.2039], ["La", "4e", 0, 0, 0.4097], ["Pd", "2b", 0, 0, 0.5], ["Te", "4e", 0, 0, 0.1017], ["Te", "4e", 0, 0, 0.3063]], "relaxed_in": "r²SCAN+rVV10", "before_relaxation": {"source": "a calculated one from the Alexandria database", "space_group": "I4/mmm", "cell": {"a": 4.552, "c": 31.858}, "sites": [["La", "2a", 0, 0, 0], ["La", "4e", 0, 0, 0.2028], ["La", "4e", 0, 0, 0.4077], ["Pd", "2b", 0, 0, 0.5], ["Te", "4e", 0, 0, 0.1012], ["Te", "4e", 0, 0, 0.3049]]}}, "notes_on_the_results": {"notes": ["Through its 2 Te, La1 shares corners with 10 La (La–Te–La 84 to 180°). Through its 6 Te, La2 shares edges with 12 La, and corners with 6 La (La–Te–La 168 to 180°). Through its 5 Te, La3 shares edges with 8 La, and corners with 9 La (La–Te–La 84 to 180°). That count leaves out Pd.", "The formation energy is relative to double hcp La, fcc Pd (ferromagnetic in r²SCAN+rVV10, unlike the real metal; the moments lower that metal by about 10 meV per Pd atom) and trigonal Te.", "No lower state came from starting with parallel spins."], "on_the_method": {"known_error": "On compounds with a large volume per atom in our tests, it missed measured formation enthalpies by 0.06 eV per atom and volumes by 1.7% on average. Its competing phases and elements may have used any of our builds. Put on one zero, their energies agreed within 0.13 meV per atom in nine of ten, but about one magnetic run in fifty ended in another state."}}, "run_times": {"relaxation_and_ground_state": ["The learned potential PET-MAD, first guess at the structure, which DFT may not use (10 atoms): 11 s on 4 vCPUs (AMD EPYC).", "r²SCAN+rVV10 single point, 5 runs (10 atoms): from 10 s (128 k-points, light settings) to 25 s (128 k-points, spin-polarised, light settings) on 4 vCPUs (AMD EPYC), summing to 99 s.", "r²SCAN+rVV10 relaxation (10 atoms, 128 k-points, 5 steps): 15 s on 16 vCPUs (AMD EPYC).", "r²SCAN+rVV10 single point with band energies (10 atoms, 144 k-points, bands at 91 k-points): 17 s on 16 vCPUs (AMD EPYC).", "r²SCAN+rVV10 single point with density of states (10 atoms, 81 k-points, 648-point k-mesh for the density of states): 13 s on 16 vCPUs (AMD EPYC).", "r²SCAN+rVV10+SOC single point with density of states (10 atoms, 81 k-points, 648-point k-mesh for the density of states): 32 s on 16 vCPUs (AMD EPYC).", "Together these used 28 vCPU-minutes."]}}